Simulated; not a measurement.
{"fragment": "TiI2", "formula": "TiI2", "face": "γ-TiAl(110)", "about": "Part of a network of reactions for the thermal atomic layer deposition of TiAl on itself. The slab was cut from the crystal at rev-vdW-DF2's lattice (a = 2.808, c = 4.064 Å), and is 8.4 Å thick, with its lowest 57% of atoms held and Al outermost. Its indices are those of the usual four-atom cell, whose a is √2 times that one. In rev-vdW-DF2 it had the lowest surface energy, by only 1 to 3%, of 8 endings of 5 low-index faces that aren't polar, each in its smallest cell, at chemical potentials midway between those of the film's equilibria with its two neighbouring solids. In rev-vdW-DF2's tests of this slab with Cl, CO and an adatom, a finer k-mesh than the energies' moved an energy of adsorption by up to 0.02 eV (1.3%), a wider cell (where the site was the same) by 0.02 eV (1.4%), and more held layers by 0.09 eV (6.0%), where the percentages are of those energies' mean size. The film is taken to be this form of the crystal, though it may grow in another, or be amorphous. The clean slab has no moment in rev-vdW-DF2, but r²SCAN+rVV10 has a magnetic state that is 5 meV an atom lower, which isn't used.", "method": "Plane-wave PAW DFT. rev-vdW-DF2 made the structures and vibrations, from starts that learned potentials proposed, and r²SCAN+rVV10, optB88-vdW and RPBE are single points on those structures. optB88-vdW is close kin to rev-vdW-DF2, so their agreement shows little, and RPBE has no dispersion, so it binds large fragments too weakly. A star marks what is adsorbed. Each fragment is alone in its cell on a clean face, where a film that grows is crowded and rough. Energies are electronic, with no zero-point energy unless they say so. The slab is Al48Ti36, with its lowest 48 atoms held, in a cell of 1.37 nm² by 25 Å, with a dipole correction. Its k-mesh is 2×2 shifted for structures and 3×3 for energies, which are extrapolated from a Gaussian smearing of 0.2 eV. Each energy had a search for lower electronic states. rev-vdW-DF2's also tested for a magnet, and the other methods have spin only where it found one. Free molecules and solids were relaxed in rev-vdW-DF2 too, in cells and meshes of their own, and each method has one cutoff for them and the slab. Atoms count as bonded within 1.22 times the sum of their covalent radii plus 0.1 Å, and hollows of different stacking aren't told apart. Wavenumbers are with the slab held still, so by the reduced mass the stretch of a bond to one of its atoms is too low, by up to about half where that atom is much the lighter.", "search": "The learned potential PET-MAD relaxed 112 starts, which were made by docking it at random sites. It then tried 64 changes to the lowest. Another learned potential relaxed 144 more starts. DFT relaxed 3 of the proposed structures.", "known_errors": ["Against 9 binding energies of H, O and small molecules on Ru, Rh and Ir, derived from measurements, the mean absolute error was 0.33 eV (29% of the mean size) in rev-vdW-DF2, 0.49 (43%) in r²SCAN+rVV10, 0.33 (29%) in optB88-vdW and 0.29 (25%) in RPBE. In rev-vdW-DF2, all of them were too strong. RPBE's error is mostly that of NH₃ and two alkanes, which it binds too weakly or not at all. In rev-vdW-DF2, 7 differences between them of over 0.2 eV (0.61 on average) were 25% off, and 100% had the right sign. So rev-vdW-DF2 missed our pass mark (0.2 eV and 25%, with differences under 50% off and 85% right in sign). Trends between faces are barely tested. No measured case had a halogen, a precursor or a large ligand, or was on Mo or a compound.", "In all 26 whole reactions that were checked against tabulated enthalpies (of metal halides, carbonyls and RuO₄), all four methods put the way from the gaseous precursor to the film too far uphill, by a mean 1.6 to 1.9 eV a molecule (47% to 57% of the mean size). Their spread doesn't show this error, and how it's shared among the steps is unknown.", "A random 75 early fragments were searched again, about three times as hard and from another seed. In rev-vdW-DF2 that found a state over 0.1 eV lower (3% of a mean formation energy) in 6 of them, by at most 0.8 eV. The larger ones among them had had about 50 to 65 starts on PET-MAD, where later ones have 112."], "formation_energy_eV": {"reaction": "Ti(solid) + 2 HI(g) → TiI2* + H2(g)", "rev-vdW-DF2": -3.81, "r²SCAN+rVV10": -4.08, "optB88-vdW": -3.95, "RPBE": -3.28, "range": "0.80 eV, 21% of their mean size (0.27 eV without RPBE)", "signs": "agree"}, "in_rev-vdW-DF2": {"bonded": "Ti to 4 Al and 1 Ti; I to 1 Al (×2)", "bonds_to_the_slab_Å": {"Ti1–Ti(s)": [2.62], "Ti1–Al(s)": [2.82, 2.82, 2.87, 2.87], "I2–Al(s)": [2.88], "I3–Al(s)": [2.88]}, "own_bonds_Å": {"Ti1–I2": 2.71, "Ti1–I3": 2.71}, "bader_charge_e": -0.3, "bader_charges_e": {"Ti1": 0.91, "I2": -0.61, "I3": -0.61}, "work_function_eV": {"clean": 4.29, "with_it": 4.47}, "d_band_centre_of_the_bonded_atoms_when_clean_eV": 1.13, "moment_of_the_cell_μB": 0.54, "largest_move_of_a_slab_atom_Å": 0.13, "wavenumbers_cm-1": "19 23 43 59 77 94 129 225 258", "poses_and_their_eV_above_it_on_the_structures_mesh": [["Ti to 4 Al and 1 Ti; I to 1 Al (×2)", 0.0], ["Ti to 4 Al and 1 Ti; I to 1 Al (×2)", 0.19], ["Ti to 4 Al and 1 Ti; I to 1 Al (×2)", 0.2]], "structure_Å": "Ti1 0.00 0.00 1.32; I2 -1.60 1.53 2.88; I3 1.60 -1.53 2.88; Ti(s) 0.00 0.00 -1.30; Al(s) -2.09 -1.40 0.04; Al(s) 2.15 -1.41 0.05; Al(s) -2.15 1.41 0.05; Al(s) 2.09 1.40 0.04"}, "doubts": ["Some of these results are doubtful; see the notes after them."], "notes_on_the_results": {"doubts": ["It has a moment, but r²SCAN+rVV10 would make the whole slab a magnet. So that method ran without spin, and its energy includes rev-vdW-DF2's change with spin, of -0.02 eV.", "It has a moment in RPBE that differs from rev-vdW-DF2's by over 2 μB, so that energy may include the slab's own magnetism."]}, "run_times": ["a search for a fragment's poses with the learned potential PET-MAD (87 atoms): 486 s on 16 vCPUs (AMD EPYC).", "relaxations with a learned potential, and not DFT (87 atoms): 19 s on one shared H100.", "rev-vdW-DF2 relaxation of a slab, 4 runs (84 to 87 atoms): 24 to 261 s each on 16 vCPUs (AMD EPYC, Intel Xeon).", "rev-vdW-DF2 single point on a slab, with a search for lower electronic states, 4 runs (84 to 87 atoms): 22 to 295 s each on 16 vCPUs (AMD EPYC).", "r²SCAN+rVV10 single point on a slab, with a search for lower electronic states, 2 runs (84 to 87 atoms): 85 to 301 s each on 16 vCPUs (AMD EPYC).", "optB88-vdW single point on a slab, with a search for lower electronic states, 2 runs (84 to 87 atoms): 35 to 470 s each on 16 vCPUs (AMD EPYC).", "RPBE single point on a slab, with a search for lower electronic states, 2 runs (84 to 87 atoms): 26 to 634 s each on 16 vCPUs (AMD EPYC, Intel Xeon).", "rev-vdW-DF2 force constants of an adsorbate by finite differences in the DFT code (87 atoms): 414 s on 16 vCPUs (AMD EPYC)."]}